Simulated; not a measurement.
{"formula": "La2Zr2O7", "space_group": "C2/m", "property": "point defect", "of": {"defect": "Mn on Zr's site"}, "method": {"name": "r²SCAN supercell at one k-point, searched from several starting structures in PBEsol, relaxed in VASP, given its energies by single points in our DFT code, corrected for its size, and set against HSE06's band edges", "program": "VASP 6.6.1 for the supercells' structures, with our DFT code for their energies, our DFT code for the band edges and the permittivity, our DFT code for the search for higher spins, and pydefect 0.10.1 for the correction", "known_error": "Twenty-nine levels of Ti to Cu, nearly all in tetrahedral semiconductors, were 0.2 eV from measured ones on average, but both in gaps of over 3.5 eV were 0.8 too high; formation energies were 0.5 eV off for Schottky and Frenkel pairs, nearly all in halides, and a like calculation of neutral oxygen vacancies was 0.8 eV off. All those tests but the oxygen vacancies' had VASP's energies for the supercells, and not our DFT code's. For those energies the cells weren't relaxed again in our DFT code, which would usually change the energies only slightly. A capture's relaxation and emission peak are more sensitive to that."}, "notes": ["Charges from +3 to −3 were calculated, in a supercell of 55 atoms whose images lie 9.9 Å apart. There, at one mean-value k-point, away from Γ, VASP relaxed 41 defect structures with PBEsol, and then, with r²SCAN, the best at each charge that the defect held. A relaxation stops, often at its first step in the second functional, once it is predicted to gain under 4 meV more in the first or 8 meV in the second, and that gain is counted. One that runs out of steps may have up to 50 meV left. The size correction (after Kumagai and Oba) uses a static permittivity of 10.1 to 15.3 by axis.", "The remaining notes are on the crystal's structure and ground state.", "The gap in r²SCAN is typically 20 to 30% too narrow, by our tests."], "caution": "Some of these results are doubtful; see the notes after them.", "structure": {"cell": {"a": 7.189, "b": 10.04, "c": 5.651, "beta": 100.51}, "sites": [["La", "4g", 0, 0.3072, 0], ["Zr", "4i", 0.2531, 0, 0.4023], ["O", "2c", 0, 0, 0.5], ["O", "4i", 0.4412, 0, 0.7195], ["O", "8j", 0.2327, 0.1642, 0.2057]], "relaxed_in": "r²SCAN", "starting_structure": "a calculated one from the Alexandria database"}, "values": {"host_band_gap_eV": 5.64, "stable_charges": null, "transition_levels": [{"charges": "+3/+2", "above_valence_band_eV": null, "below_conduction_band_eV": null}, {"charges": "+2/+1", "above_valence_band_eV": 0.87, "below_conduction_band_eV": 4.77}, {"charges": "+1/0", "above_valence_band_eV": 2.67, "below_conduction_band_eV": 2.97}, {"charges": "0/-1", "above_valence_band_eV": 2.92, "below_conduction_band_eV": 2.72}, {"charges": "-1/-2", "above_valence_band_eV": 3.71, "below_conduction_band_eV": 1.93}], "formation_energy_with_fermi_level_at_valence_band_top_eV": {"+3": null, "+2": -2.03, "+1": -1.16, "0": 1.51, "-1": 4.43, "-2": 8.14, "-3": 14.37}, "formation_energy_with_fermi_level_in_mid_gap_eV": 1.51, "growth_for_these_energies": {"favours_the_defect": "most", "chemical_potentials_from_elements_at_0_K_eV": {"Mn": -4.4, "Zr": -9.03}, "in_equilibrium_with": ["the phases into which the crystal would decompose, in its place", "solid La₄Zr₃O₁₂ (structure by analogy)", "solid La₄Mn₃O₁₂ from our own calculations"]}, "unpaired_electrons": {"+3": 0, "+2": 1, "+1": 2, "0": 3, "-1": 4, "-2": 5}, "capture_of_a_carrier": {"charge_before": -1, "captures": "hole", "zero_phonon_line_eV": 2.91, "relaxation_energy_eV": 1.34, "mean_phonon_energy_meV": 58, "huang_rhys_factor": null, "classical_barrier_to_nonradiative_capture_eV": 0.46, "emission_peak_if_radiative_eV": 1.57, "emission_width_at_300_K_eV": 0.73}}, "ground_state": {"method": "r²SCAN", "program": "our DFT code", "energy_above_hull_meV_per_atom": 156, "magnetic_order": "none"}, "notes_on_the_results": {"notes": ["Aligned by the mean electrostatic potential, HSE06's valence-band top lies 0.69 eV below r²SCAN's, and its conduction-band bottom 0.34 eV above r²SCAN's, whose gap is 4.61 eV with the supercell's settings. Unless it is said below, a deep level stays put while those edges move, so its depth changes by that edge's shift.", "The formation energies and levels are from single points in our DFT code with r²SCAN, at the same k-point, on the structures that VASP relaxed: the perfect cell's and the defect's at charges of +3, +2, +1, 0, −1, −2 and −3. The elements' energies are our DFT code's too, as the chemical potentials are. The structures, the spins, the orbitals that decide which states count and the relaxation that follows a capture are VASP's. So are r²SCAN's own gap and band edges above, and the energy by which the perfect crystal traps a carrier, which therefore compares only roughly with the energies here.", "At a charge of +3, it has 4 O at 1.62 Å, where Zr had 4 O at 1.98 to 2.04 Å, and lies 0.3 Å off the site. At a charge of +2, with one unpaired electron and 91% of the atoms' spin on one Mn, it has 4 O at 1.66 Å, where Zr had 4 O at 1.98 to 2.04 Å, and lies 0.3 Å off the site. At a charge of +1, with two unpaired electrons and 91% of the atoms' spin on one Mn, it has 4 O at 1.72 Å, where Zr had 4 O at 1.98 to 2.04 Å, and lies 0.3 Å off the site. At a charge of 0, with three unpaired electrons and 93% of the atoms' spin on one Mn, it has 4 O at 1.77 to 1.89 Å, where Zr had 4 O at 1.98 to 2.04 Å. At a charge of −1, with four unpaired electrons and 95% of the atoms' spin on one Mn, it has 5 O at 1.89 to 2.26 Å, where Zr had 4 O at 1.98 to 2.04 Å.", "These energies put the crystal 99 meV per atom above its competing phases of other formulas, so it is taken as level with them, which narrows the chemical potentials' range or fixes them.", "Where a closed shell's last filled and first empty orbitals lay close in energy and were at least partly localised, our DFT code relaxed it in r²SCAN both without spin and as a triplet. For the charge of +3, where they lay 0.18 eV apart, the triplet puts a hole into the valence band, and so isn't counted as a state of the defect; its total energy is 0.23 eV higher than the closed shell's. No state with opposed spins and no net moment was sought.", "At a charge of −1 the defect can capture a hole from the valence-band top, which frees 2.91 eV. The atoms then move, by 5.9 amu^½ Å in mass-weighted distance, and give 1.34 eV to phonons, so the emission peaks at 1.57 eV. Of that relaxation, 0.36 eV is the correction for the cell's size, mostly for the ions' polarisation beyond it. The motion and its forces are only those within the cell. By the forces that set off that motion, the phonons' mean energy is 58 meV, and so the Huang–Rhys factor is 23. That makes the band 0.66 eV wide at half its height in the cold, and 0.73 eV at 300 K. The two states' parabolas cross 0.46 eV up, which is the classical barrier to capture without light. Any error in HSE06's gap passes into these energies. Stiff modes rule the phonons' mean energy, and far softer ones the atoms' motion, so that Huang–Rhys factor can't be trusted. This isn't the light of a transition within Mn's own d or f shells, which wasn't calculated. The hole is taken from its band's edge, though by this method it first traps itself in this crystal, by 0.74 eV, which would lower the zero-phonon line by as much. In our tests in GaN, this method's emission peaks were 0.15 to 0.9 eV too low.", "Where Mn has a partly filled d or f shell, its levels are less sure, since r²SCAN misplaces such a shell. Much of the conduction-band bottom lies on La, whose 4f levels r²SCAN misplaces, so the defect's levels are less sure than usual.", "This method gives each carrier all of its band edge's move from r²SCAN to HSE06, or none of it, though a carrier may really take a part. Carriers that several atoms near the defect share are given none, which may leave the calculated state too low at a charge of +3 and +2. So the energy at a charge of +3 turns on that, and isn't settled. That leaves the list of stable charges and the level (+3/+2) unsettled.", "These numbers aren't settled, and are only for information. The charges that came out stable are +3, +2, +1, 0, −1 and −2. With the Fermi level at the valence-band top, the formation energy came out at −2.14 eV at a charge of +3. Counted from the valence-band top, the runs put the level (+3/+2) at 0.12 eV.", "O₂ is taken as no richer than at 1000 K and 1 bar, and all else is at 0 K. With the Fermi level less than 1.16 eV above the valence-band top, or less than 1.57 eV below the conduction-band bottom, its energy is below zero, so it would form until it had pushed the Fermi level back. No growth is in equilibrium with so unstable a crystal. Its own atoms' chemical potentials are on average 0.10 eV higher than those that are used, and one element's may be many times that, which would shift the formation energies, but not the levels.", "The size correction reaches 1.7 eV, so the energy at a charge of −3 is less sure. By this method, the last hole at a charge of +3 and +2 is bound hardly more deeply, if at all, than one that traps itself in the perfect crystal, which gains 0.74 eV with its self-interaction avoided. So it may belong or pass to the host, and those charges may not be stable. Its structure at a charge of −2 isn't described here, and may differ by bonds that are broken or made. Only the nearest neighbours are listed, so longer bonds may be left out. HSE06 often makes so wide a gap too narrow, by a few tenths of an eV or, in the widest, by over 2 eV, so levels may lie further from one edge or both than is given, and one just inside the true gap may be missed. The edges' error also passes into the formation energies of charged states, and of those with a shallow or localised carrier.", "The remaining notes are on the crystal's structure and ground state.", "The crystal lies 156 meV per atom above another structure of this formula, a measured one (COD 2002248) in space group Fd-3m."]}, "run_times": {"this_property": ["Our DFT code, r²SCAN single point (11 atoms, 48 k-points): 8 s on 4 vCPUs (AMD EPYC).", "Our DFT code, HSE06 single point with band energies (11 atoms, 30 k-points, bands at 3 k-points): 62 s on 16 vCPUs (AMD EPYC).", "Our DFT code, r²SCAN single point with band energies (11 atoms, 80 k-points, bands at 4 k-points): 9 s on 4 vCPUs (AMD EPYC).", "Our DFT code, r²SCAN DFPT Γ-point phonons, permittivity and Born charges with their ground state (11 atoms, 48 k-points, further k-points of its own for the field's response): 24 s on 16 vCPUs (AMD EPYC).", "pydefect, finite-size charge corrections, 44 runs: 2 to 4 s each on 4 vCPUs, summing to 1.9 min.", "Our DFT code, r²SCAN relaxation of a supercell's atoms, to compare its spins, 2 runs (55 atoms, 1 k-point): 2.2 min (3 steps) and 9.7 min (spin-polarised, 5 steps) on 4 vCPUs (Intel Xeon).", "Our DFT code, r²SCAN single point, 8 runs (55 atoms, 1 k-point): from 31 s to 94 s (spin-polarised, charged cell) on 4 vCPUs (Intel Xeon), summing to 8.7 min.", "Its runs, timed or not, include those on the perfect crystal, and any on an element, but not those behind its hull of competing phases."]}}